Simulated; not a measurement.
{"formula": "MgCdTe2", "space_group": "Pmn2_1", "property": "point defect", "of": {"defect": "In on Cd's site"}, "method": {"name": "DD-RSH-CAM supercell at one k-point, with the atoms held where r²SCAN+rVV10 left them after a search in PBEsol, and corrected for its size", "program": "VASP 6.6.1, with our DFT code for the band gap and the permittivities, and pydefect 0.10.1 for the correction", "known_error": "Seventeen donors' levels were 0.19 eV from measured ones on average, but the six deeper than 0.1 eV were 0.4 off and the worst 1.7."}, "notes": ["Charges from +1 to −1 were calculated, in a supercell of 48 atoms whose images lie 10.9 Å apart. There, at one mean-value k-point, away from Γ, VASP relaxed eleven defect structures with PBEsol, and then, with r²SCAN+rVV10, the best at each charge that the defect held. A relaxation stops, often at its first step in the second functional, once it is predicted to gain under 4 meV more in the first or 8 meV in the second, and that gain is counted. One that runs out of steps may have up to 50 meV left. The size correction (after Kumagai and Oba) uses a static permittivity of 8.4 to 8.8 by axis.", "VASP then ran DD-RSH-CAM on four of the defect's structures and on the perfect cell, with the atoms held. Those are the states that were stable in r²SCAN or might become so, and the hybrid hasn't tested any other charge. The valence-band top is the perfect cell's highest level, moved by r²SCAN's step from its k-point to the true top, and the gap of 2.9 eV is DD-RSH-CAM's by our DFT code. These values leave out spin–orbit coupling, which narrows the ground state's gap by 0.22 eV. DD-RSH-CAM's share of exact exchange falls from 100% at short range to 17% at long range, which is the inverse of the crystal's electronic permittivity, and is half way between at 0.4 Å.", "The remaining notes are on the crystal's structure and ground state.", "The gap in r²SCAN+rVV10 is typically 20 to 30% too narrow, by our tests.", "With spin–orbit coupling a gap in r²SCAN+rVV10 is usually too narrow, so it needn't be nearer the real one than the gap without."], "caution": "Some of these results are doubtful; see the notes after them.", "values": {"host_band_gap_eV": 2.91, "stable_charges": [1, 0, -1], "transition_levels": [{"charges": "+1/0", "above_valence_band_eV": 2.26, "below_conduction_band_eV": 0.64}, {"charges": "0/-1", "above_valence_band_eV": 2.27, "below_conduction_band_eV": 0.64}]}, "structure": {"cell": {"a": 4.587, "b": 7.908, "c": 7.498}, "sites": [["Mg", "2a", 0, 0.0815, 0], ["Cd", "2a", 0, 0.4142, 0.4996], ["Te", "2a", 0, 0.0777, 0.372], ["Te", "2a", 0, 0.4134, 0.8768]], "relaxed_in": "r²SCAN+rVV10", "starting_structure": "a calculated one from the Alexandria database"}, "ground_state": {"method": "r²SCAN+rVV10", "program": "our DFT code", "energy_above_hull_meV_per_atom": 3, "magnetic_order": "none"}, "notes_on_the_results": {"notes": ["As the Fermi level rises through the gap, the defect's charge goes from +1 to 0, then −1. (+1/0) lies 2.26 eV above the valence-band top and 0.64 eV below the conduction-band bottom. (0/−1) lies 2.27 eV above the valence-band top and 0.64 eV below the conduction-band bottom.", "Counting from the valence-band top, the study from r²SCAN+rVV10's energies, in HSE06's gap of 2.4 eV, has (+1/0) at 1.65 eV; (0/−1) unsettled at 2.13 eV. That puts (+1/0) 0.70 eV below HSE06's conduction-band bottom. That study's energy at a charge of 0 isn't plain r²SCAN's, whose self-interaction tends to spread a carrier. The trapped electron's energy is taken from its orbital, as calculated in the same structure without that carrier. Not all of that study's levels are settled.", "At a charge of +1, it has 4 Te at 2.83 Å, where Cd had 4 Te at 2.83 Å. At a charge of 0, with one unpaired electron and 51% of the atoms' spin on one In and one Te, it has 4 Te at 2.96 Å, where Cd had 4 Te at 2.83 Å. At a charge of −1, it has 3 Te at 2.95 to 3.04 Å and 2 Mg at 3.18 Å, where Cd had 4 Te at 2.83 Å (of which 1 Te is now 4.75 Å away), and lies 2.2 Å off the site.", "With self-interaction taken out, the study in r²SCAN traps an electron 0.70 eV from the conduction-band bottom, at a charge of 0. Methods can differ by half an eV or more on such a carrier, even on one structure.", "At a charge of −1 it has moved so far that it is really an interstitial beside a vacancy. Only the nearest neighbours are listed, so longer bonds may be left out.", "The charge 0 is stable by only 0.01 eV, which is within this method's error, so it may not be stable at all.", "Another form of this crystal is 1 meV per atom lower, so this one may be unstable to a distortion that this supercell can't hold."]}, "run_times": {"this_property": ["Our DFT code, r²SCAN DFPT permittivity and Born charges with their ground state (8 atoms, 54 k-points, further k-points of its own for the field's response): 40 s on 16 vCPUs (AMD EPYC).", "Our DFT code, RPA@r²SCAN dielectric matrix at one q-point with its ground state (8 atoms, 2 k-points, 1,135 empty bands, 150 eV screening cutoff): 23 s on 16 vCPUs (AMD EPYC).", "Our DFT code, DD-RSH-CAM single point (8 atoms, 45 k-points): 58 s on 16 vCPUs (AMD EPYC).", "Our DFT code, DD-RSH-CAM's screened stand-in single point with band energies (8 atoms, 45 k-points, bands at 2 k-points): 79 s on 16 vCPUs (AMD EPYC).", "Our DFT code, r²SCAN single point, 2 runs (8 atoms): 7 s (45 k-points) and 14 s (144 k-points) on 4 vCPUs (AMD EPYC).", "Our DFT code, r²SCAN single point with band energies, 2 runs (8 atoms, 45 k-points): 6 s (bands at 4 k-points) and 11 s (bands at 48 k-points) on 4 vCPUs (AMD EPYC).", "Our DFT code, HSE06 single point with band energies (8 atoms, 45 k-points, bands at 2 k-points): 65 s on 16 vCPUs (AMD EPYC).", "Our DFT code, r²SCAN single point with band energies (8 atoms, 72 k-points, bands at 4 k-points): 13 s on 4 vCPUs (AMD EPYC).", "Our DFT code, r²SCAN DFPT Γ-point phonons, permittivity and Born charges with their ground state (8 atoms, 54 k-points, further k-points of its own for the field's response): 58 s on 16 vCPUs (AMD EPYC).", "pydefect, finite-size charge corrections, 17 runs: 2 to 3 s each on 4 vCPUs (AMD EPYC), summing to 39 s.", "Its runs, timed or not, include those on the perfect crystal, and the semilocal search for the defect's structures."]}}